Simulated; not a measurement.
{"formula": "Na2Tl2Se3", "space_group": "C2/m", "property": "orbital make-up of the electronic states", "method": {"name": "r²SCAN+rVV10, with Löwdin's projections of the states", "program": "our DFT code", "known_error": "In our tests on 61 crystals, our DFT code and VASP agreed within 0.05 eV on a centre and 1 point on a share nine times in ten, but another choice of orbitals often changes a share by 10 to 60% of itself, and typically moves a centre by 0.1 eV, or by 0.3 for an early metal's d and 0.7 for a metal's p."}, "notes": ["Our DFT code projects the states on free atoms' orbitals, made orthogonal by Löwdin's method, and our own script averages over energy, so counts and shares are approximate.", "A shell's centre is the mean energy of the middle 80% of its filled states, over all its element's atoms, and its marks are the means around their 10% and 90% points. Its count includes its share of the bonds, so a formally empty shell has one too.", "Energies are from the valence-band top, and states are counted down to −17 eV. A shell may have gaps between its marks, so its centre is a mean and needn't be a level. Weight in a distant band can pull a mark far out, and the centre too.", "The shares of the highest filled and the lowest empty state are means over any states that are degenerate with them. Those within 0.3 eV can differ, since a flatter band nearby can outweigh that state.", "The rest of the states lies in shells that aren't named, such as most elements' outer s, or in no orbital, as between the atoms. Most metals' empty p shells aren't projected on, so their neighbours' counts and shares take in part of that weight.", "These states are calculated without spin–orbit coupling, which would split Se 4p and Tl 6p.", "The remaining notes are on the crystal's structure and ground state.", "Without spin–orbit coupling, a narrow gap in r²SCAN+rVV10 of a compound of Sb, Te, Hg or Tl can be too wide as well as too narrow."], "values": {"filled_shells": {"Tl 6s": {"electrons_per_atom": 1.6, "centre_eV": -5.37, "lower_mark_eV": -8.0, "upper_mark_eV": -0.8}, "Tl 6p": {"electrons_per_atom": 1.3, "centre_eV": null, "lower_mark_eV": null, "upper_mark_eV": -1.2}, "Se 4p": {"electrons_per_atom": 4.7, "centre_eV": -2.08, "lower_mark_eV": -4.6, "upper_mark_eV": -0.8}}, "shares_within_0.3_eV_of_the_valence_band_top_percent": {"Se 4p": 67, "Tl 6s": 21, "Tl 6p": 7, "the rest": 5}, "shares_within_0.3_eV_of_the_conduction_band_bottom_percent": {"Se 4p": 54, "Tl 6s": 32, "Tl 6p": 6, "the rest": 8}, "shares_of_the_highest_filled_state_percent": {"Se 4p": 68, "Tl 6s": 22, "Tl 6p": 7, "the rest": 4}, "shares_of_the_lowest_empty_state_percent": {"Se 4p": 53, "Tl 6s": 36, "Tl 6p": 6, "the rest": 5}}, "structure": {"cell": {"a": 14.38, "b": 4.198, "c": 7.338, "beta": 105.79}, "sites": [["Na", "4i", 0.3791, 0, 0.1065], ["Tl", "4i", 0.1495, 0, 0.3296], ["Se", "2a", 0, 0, 0], ["Se", "4i", 0.2199, 0, 0.7273]], "relaxed_in": "r²SCAN+rVV10", "starting_structure": "a calculated one from the Alexandria database"}, "ground_state": {"method": "r²SCAN+rVV10", "program": "our DFT code", "energy_above_hull_meV_per_atom": 72, "magnetic_order": "none"}, "notes_on_the_results": {"notes": ["Part of Tl 6p lies far down, among the s bands, which pull its lower mark down to −12.8 eV, and can pull its centre too, which comes out at −4.44 eV, so neither is given as a value.", "The remaining notes are on the crystal's structure and ground state.", "Another structure of this formula, one built by analogy with a form of Na₂Ga₂Se₃, in space group C2/m too but with its atoms arranged differently, lies 23 meV per atom below the crystal."]}, "run_times": {"this_property": ["Our DFT code, r²SCAN+rVV10 single point with density of states (7 atoms, 196 k-points, 1,568-point k-mesh for the density of states): 36 s on 16 vCPUs (Intel Xeon)."]}}